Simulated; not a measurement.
{"formula": "TaN", "space_group": "P-6m2", "property": "dilute substitutional solute", "of": {"solute": "Ti", "on_the_site_of": "Ta"}, "method": {"name": "r²SCAN supercell, relaxed in a fixed cell and corrected for its strain", "program": "dft", "known_error": "In pure non-magnetic metals, plain r²SCAN missed 22 measured heats of solution by 0.13 eV on average and up to 0.5, 32 changes of volume by 0.6 Å³ and up to 3.8, with transition metals' the worst, and 18 bindings with a vacancy by 0.07 eV and up to 0.2, and all three heats at saturation were 0.3 to 0.7 eV too high; no compound was checked."}, "notes": ["One atom of Ti took the place of one of Ta in a supercell of 64 atoms that repeats every 9.7 Å, and the atoms were relaxed in the fixed cell.", "No site between the atoms was calculated. Each relaxation kept its starting symmetry, so a lower form with less would have been missed. Zero-point motion and the entropy of vibrations are left out.", "The values leave out spin–orbit coupling.", "The remaining notes are on the crystal's structure and ground state.", "A real form can lie above another if it is made at high pressure or temperature. DFT can also misrank two forms, as r²SCAN puts rutile above anatase, and hcp Co above bcc."], "values": {"replaces": "Ta", "heat_of_solution_from_its_element_eV": -2.22, "chemical_potential_of_the_replaced_atom_for_that_heat_from_its_element_eV": -1.59, "heat_of_solution_at_saturation_eV": 0.58, "change_of_volume_Å3_per_solute_atom": -1.8, "strongest_binding_with_a_neighbouring_vacancy_that_is_not_rare_at_that_chemical_potential_eV": 0.21, "that_vacancy_is_of": "Ta"}, "structure": {"cell": {"a": 2.936, "c": 2.885}, "sites": [["Ta", "1a", 0, 0, 0], ["N", "1d", "1/3", "2/3", 0.5]], "relaxed_in": "r²SCAN", "starting_structure": "a measured one from the Crystallography Open Database"}, "ground_state": {"method": "r²SCAN", "program": "dft", "energy_above_hull_meV_per_atom": 22, "magnetic_order": "none"}, "notes_on_the_results": {"notes": ["Its heat of solution on Ta is −2.22 eV, counted from ω-Ti (space group P6/mmm, lower in r²SCAN than its usual form), so dissolving it gives off heat. That is for the growth of the host that favours the solute most, with a chemical potential, counted from the element at 0 K, of −1.59 eV for Ta, in equilibrium with solid Ta₃N₅ from the Materials Project. At saturation the heat on Ta is 0.58 eV, with chemical potentials, counted from the elements at 0 K, of −2.53 eV for Ti and −1.32 eV for Ta, in equilibrium with solid TiN from the Materials Project. The higher that is, the less dissolves there. The other elements' sites weren't calculated, and may be cheaper.", "Relaxing moves the nearest atoms: 6 N by under 0.01 Å on average. By the cell's stress and the host's bulk modulus, each atom of Ti would shrink the crystal by 1.8 Å³, or 17% of a mean atom's volume. The Ti has next to no moment.", "Its binding energy with a vacancy of Ta at 2.94 Å is 0.21 eV, so they attract. There the Ti, which is on Ta, hardly moves towards the empty site or away. With other neighbours it is 0.57 eV for N at 2.23 Å and −0.29 eV for Ta at 2.88 Å. Each is counted from the solute and the vacancy in cells of their own, with every cell corrected for its strain. A lone vacancy takes 2.11 eV on Ta and 4.17 eV on N, in the growth for which the heat of solution is given. A kind that takes over 0.3 eV more than the cheapest is rare, and its binding doesn't count.", "The remaining notes are on the crystal's structure and ground state.", "The crystal lies 22 meV per atom above another structure of this formula, a measured one (COD 2106407) in space group P-62m."]}, "run_times": {"this_property": ["Choice of a supercell: 3 s on 16 vCPUs (Intel Xeon).", "r²SCAN single point, 3 runs (2 atoms, 6,912 k-points): 11 to 13 s each on 4 vCPUs (Intel Xeon), summing to 36 s.", "r²SCAN single point, 15 runs: from 62 s (63 atoms, 3×3×3 k-mesh, spin-polarised) to 5.2 min (63 atoms, 6×6×6 k-mesh) on 16 vCPUs (AMD EPYC), summing to 35 min.", "r²SCAN relaxation in a fixed cell, 13 runs (3×3×3 k-mesh): from 36 s (64 atoms, 4 steps) to 97 s (63 atoms, spin-polarised, 4 steps) on 16 vCPUs (AMD EPYC), summing to 12 min.", "Together these used 13 vCPU-hours.", "Its runs, timed or not, include those on the perfect crystal, but not any shared ones behind its elements' energies and its competing phases."]}}